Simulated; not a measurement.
{"formula": "Ba2Cu3InGe4", "space_group": "P-4m2", "property": "optical response and colour of a metal", "method": {"name": "r²SCAN", "program": "dft", "known_error": "In our tests on 21 metals, its reflectance near 633 nm missed the measured one by 4 percentage points in the median, but by 19 to 28 in copper, TiN and AuAl₂, and in an earlier test by 38 in VN."}, "notes": ["The spectrum is that of independent particles, without local fields or spin–orbit coupling. The free electrons' damping isn't calculated, but taken as 0.1 eV. The transitions between bands are smeared by 0.1 eV, and their lifetimes, which would smooth peaks and dips, are left out.", "A reflectance is a flat surface's at normal incidence, and the colour is that of its mirror reflection in daylight. They and ε are means over polarisations. The film is free-standing and has that mean ε, and the sunlight is AM1.5G. The sphere is far smaller than the wavelength, and a value for a range is a mean over photon energy. The dip is the lowest clear local minimum from 390 to 750 nm, and its place is only rough.", "r²SCAN puts the filled d bands of Cu too high, so any transitions from them begin too low, in a true metal by some tenths of an eV.", "The lowest plasmon is taken as the first energy at which ε₁ rises through zero with an ε₂ under 2, or under 5 if that zero is sharp. The strongest peak of energy loss can lie far higher. Over 8 eV ε₁ often grazes zero, so the plasmon can be many eV wide, and another zero could have counted. Its energy hasn't been tested against measurement."], "structure": {"cell": {"a": 4.416, "c": 10.884}, "sites": [["Ba", "2g", 0, 0.5, 0.2606], ["Cu", "1a", 0, 0, 0], ["Cu", "2g", 0, 0.5, 0.6161], ["In", "1b", 0.5, 0.5, 0], ["Ge", "1c", 0.5, 0.5, 0.5], ["Ge", "1d", 0, 0, 0.5], ["Ge", "2g", 0, 0.5, 0.8545]], "relaxed_in": "r²SCAN", "starting_structure": "a guess, made by putting other elements into a known structure and scaling its cell"}, "values": {"unscreened_plasma_energy_of_free_electrons_eV": 4.01, "least_unscreened_plasma_energy_over_polarisations_eV": 2.38, "polarisation_of_plasmon_and_onset": "across c", "lowest_plasmon_eV": 12.28, "interband_onset_eV": null, "reflectance_percent": {"450 nm": 45, "550 nm": 44, "633 nm": 46, "650 nm": 46}, "permittivity_at_633_nm": {"ε1": 3.5, "ε2": 14}, "dip_in_reflectance": {"wavelength_nm": 540, "reflectance_percent": 44}, "interband_ε2": {"0.5 eV": 66, "0.75 eV": 26, "1 eV": 16, "1.25 eV": 12, "1.5 eV": 12, "2 eV": 14, "3 eV": 16, "5 eV": 7.7}, "colour_CIELAB": {"L*": 73, "a*": 2, "b*": -1, "C*": 2}, "sunlight_absorbed_by_an_opaque_piece_percent": 46, "daylight_through_a_10_nm_film_percent": 31, "width_of_hyperbolic_range_eV": 0.0, "absorption_of_a_small_sphere_in_water_um2_per_um3": {"400 to 700 nm": 15, "700 to 1350 nm": 8.5}, "mean_interband_ε2_from_800_to_2500_nm": 22}, "ground_state": {"method": "r²SCAN", "program": "dft", "energy_above_hull_meV_per_atom": 58, "magnetic_order": "none"}, "notes_on_the_results": {"notes": ["The free electrons' plasma energy is 4.01 eV (4.6 across c and 2.4 along c). The plasmon is given for light polarised across c, where the crystal conducts best. That polarisation's ε₁ first rises through zero at 1.84 eV, but with an ε₂ of 13 that is too damped to count as a plasmon. The lowest zero that is sharp, or has little loss, is the plasmon at 12.28 eV.", "Up to 8 eV, the mean ε₂ of the transitions between bands has a local peak of 16 at 3.0 eV. For light polarised across c, the ε₂ of the transitions between bands is already over 1 at 0.3 eV, the lowest energy that is looked at, so no onset is given. A clear window, in which it stays under 1 just above the plasmon, is looked for only where the plasmon lies under 5 eV.", "The absorption of a small sphere of it in water has no strong, clear peak between 0.5 and 5 eV, but rises to 66 μm² per μm³ by 5 eV. The sphere's plasmon needs ε₁ near −3.5 and a small ε₂.", "From 3.00 eV to 3.72 eV, ε₁ is negative for one polarisation and positive for another, and that is the widest of several such stretches. But to count as hyperbolic it has to be larger in size than ε₂ in both, and no such range is 0.05 eV wide. Within that stretch it comes nearest at 3.12 eV, where ε is −2.0 + 15i across c and 1.8 + 14i along c."]}, "run_times": {"this_property": ["r²SCAN single point with independent-particle optics (10 atoms, 294 k-points, 147-point k-mesh for the optics, 145 bands, k·p interpolation between the k-points): 98 s on 4 vCPUs (AMD EPYC)."]}}